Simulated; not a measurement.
{"guest": "Rh", "face": "NiSi(111)", "about": "Rh in place of Ni, from the face inwards. That bears on whether it gathers at the face of a growing film of NiSi, or is buried in it. The face was cut from the crystal with a = 5.16, b = 3.36, c = 5.60 Å, with Ni and Si outermost.", "method": "Plane-wave PAW DFT in VASP 6.6.1, with its usual datasets at 450 eV. rev-vdW-DF2 made the structures, from the proposals of the learned potential PET-MAD. RPBE, BEEF-vdW and r²SCAN+rVV10 are single points on those, with all lengths scaled to each one's own lattice. The face is an ideal one, in a small cell with no other defect, and energies are electronic unless they say otherwise. The slab is Ni36Si40, 10.7 Å thick with its lowest 26 atoms held, in a cell of 0.77 nm² by 24.3 Å. Its k-mesh is 2×3 shifted for structures and 4×5 shifted for energies, which are extrapolated from a Gaussian smearing of 0.2 eV, and have a dipole correction. The slab's runs have no spin, and each state was tested for a magnet from one start in rev-vdW-DF2. As the clean slab relaxed, an atom moved by 0.33 Å from the ideal cut. Against rev-vdW-DF2's, lengths are +1.0% in RPBE, +0.5% in BEEF-vdW, -0.8% in r²SCAN+rVV10. The guest is counted from solid Rh, and the atom that it replaces from ferromagnetic solid Ni, which needn't be in equilibrium with this compound.", "search": "One Ni atom was replaced in each of 4 of its planes. At each site, PET-MAD relaxed 32 starts up to 1.5 Å off the site, and DFT the lowest one or two that stayed within 2.4 Å of it and left the other atoms on theirs. Any structure in which whole planes of the film had slid was set aside, even if lower, since these values are for the unfaulted film. The guest may be lower between the atoms, on top of the face, or where a neighbour has filled the site, none of which is sought here, and nor is any barrier.", "known_errors": ["Our check against measurements, mostly quoted ones, had only lone atoms in pure metals, with no halogen and only two on a lattice site. It added the interstitials' zero-point energies. For the deepest H's energy against the enthalpy of solution in the bulk, in 14 cases (H), rev-vdW-DF2 was off by a mean 0.11 eV (24% of their mean size), and by 21% in the changes between them, which met our mark. The first figure is 42% in RPBE, 52% in BEEF-vdW and 23% in r²SCAN+rVV10. For the face's state against the deepest, beside the enthalpy of segregation, in 15 cases (C, S, Si and H), rev-vdW-DF2 was off by a mean 0.29 eV (23% of their mean size), and by 56% in the changes between them, which missed our mark. The first figure is 25% in RPBE, 25% in BEEF-vdW and 30% in r²SCAN+rVV10. Those on a lattice site were off by 0.70 eV (50%) and 0.75 eV (79%), against measurements that we had marked beforehand as weak.", "In random samples, the differences between a case's states and tops moved by a mean 0.01 eV (1% of their mean size) and at most 0.10 eV, in 174 cases, with two more k-points each way in rev-vdW-DF2. Lone atoms' formation energies then moved by a mean 0.01 eV (1% of their mean size) and at most 0.14 eV, in 171 cases. The Bader charges' grid wasn't tested.", "Our DFT code, a second code with its own datasets, differed on the energies between states and tops by a mean 0.02 eV (1% of their mean size) and at most 0.14 eV, in 122 cases, and in r²SCAN+rVV10 by a mean 0.02 eV (1% of their mean size) and at most 0.15 eV, in 122 cases. It didn't repeat the formation energies.", "On lattice sites, a larger slab moved those differences in rev-vdW-DF2 by a mean 0.11 eV (13% of their mean size) and at most 0.53 eV, in 18 cases, and the formation energies by a mean 0.09 eV (5% of their mean size) and at most 0.59 eV, in 20 cases.", "Between the atoms, a larger slab moved those differences in rev-vdW-DF2 by a mean 0.08 eV (4% of their mean size) and at most 0.37 eV, in 9 cases, and the formation energies by a mean 0.05 eV (4% of their mean size) and at most 0.20 eV, in 9 cases.", "With three times the starts, on the same potential, 1 of 119 states and 1 of 15 tops were new or over 0.05 eV lower."], "sites": [{"site_under_the_outermost_atoms_Å": 0.3, "the_guest_lies": "in the site", "formation_energy_eV": {"rev-vdW-DF2": -0.6, "RPBE": -0.71, "BEEF-vdW": -0.66, "r²SCAN+rVV10": -0.74, "range": "0.14 eV, 21% of their mean size", "signs": "agree"}, "energy_over_that_at_4.0_Å_eV": {"rev-vdW-DF2": -0.16, "RPBE": -0.19, "BEEF-vdW": -0.19, "r²SCAN+rVV10": -0.21, "range": "0.05 eV, 27% of their mean size", "signs": "agree"}, "in_rev-vdW-DF2": {"move_off_the_site_Å": 0.1, "height_over_the_clean_face's_outermost_atoms_Å": -0.18, "nearest_neighbours_Å": {"Si": [2.3, 2.35, 2.37, 2.39, 2.5], "Ni": [2.69, 2.78]}, "bader_charge_e": -1.02, "largest_move_of_a_film_atom_Å": 0.15, "it_and_its_neighbours_Å": "Rh 0.00 0.00 -0.18; Si 0.27 -0.26 -2.46; Si 2.33 -0.24 -0.01; Si 0.20 2.36 -0.21; Si -2.31 -0.62 -0.23; Si 0.94 -2.28 -0.60; Ni -2.12 1.62 -0.54; Ni 1.89 1.42 -1.66"}}, {"site_under_the_outermost_atoms_Å": 0.5, "the_guest_lies": "in the site", "formation_energy_eV": {"rev-vdW-DF2": -0.37, "RPBE": -0.47, "BEEF-vdW": -0.41, "r²SCAN+rVV10": -0.46, "range": "0.10 eV, 23% of their mean size", "signs": "agree"}, "energy_over_that_at_4.0_Å_eV": {"rev-vdW-DF2": 0.08, "RPBE": 0.05, "BEEF-vdW": 0.05, "r²SCAN+rVV10": 0.06, "range": "0.03 eV, of values near zero", "signs": "agree"}, "in_rev-vdW-DF2": {"move_off_the_site_Å": 0.13, "height_over_the_clean_face's_outermost_atoms_Å": -0.4, "nearest_neighbours_Å": {"Si": [2.33, 2.34, 2.38, 2.45, 2.46], "Ni": [2.69, 2.69, 2.82]}, "bader_charge_e": -0.95, "largest_move_of_a_film_atom_Å": 0.15, "it_and_its_neighbours_Å": "Rh 0.00 0.00 -0.40; Si -0.05 -2.33 -0.29; Si -0.99 2.07 0.02; Si 0.06 0.59 -2.71; Si 2.32 0.76 -0.20; Si -2.45 0.06 -0.62; Ni 2.17 -1.58 -0.24; Ni 0.98 2.30 -1.38; Ni 0.05 -1.69 -2.65"}}, {"site_under_the_outermost_atoms_Å": 1.7, "the_guest_lies": "in the site", "formation_energy_eV": {"rev-vdW-DF2": -0.48, "RPBE": -0.55, "BEEF-vdW": -0.48, "r²SCAN+rVV10": -0.57, "range": "0.09 eV, 17% of their mean size", "signs": "agree"}, "energy_over_that_at_4.0_Å_eV": {"rev-vdW-DF2": -0.04, "RPBE": -0.02, "BEEF-vdW": -0.01, "r²SCAN+rVV10": -0.05, "range": "0.04 eV, of values near zero", "signs": "too near zero to tell"}, "in_rev-vdW-DF2": {"move_off_the_site_Å": 0.14, "height_over_the_clean_face's_outermost_atoms_Å": -1.55, "nearest_neighbours_Å": {"Si": [2.34, 2.36, 2.39, 2.42, 2.43, 2.52], "Ni": [2.7, 2.73, 2.73, 2.84]}, "bader_charge_e": -1.1, "largest_move_of_a_film_atom_Å": 0.25, "it_and_its_neighbours_Å": "Rh 0.00 0.00 -1.55; Si 0.96 1.72 -0.29; Si 1.73 0.08 -3.16; Si -1.36 1.47 -2.85; Si 0.39 -1.72 0.10; Si -1.84 0.91 -0.25; Si -1.62 -1.71 -2.44; Ni 0.93 2.29 -2.66; Ni -1.91 -1.43 -0.23; Ni 2.33 -1.42 -1.35; Ni 0.09 -1.54 -3.94"}}, {"site_under_the_outermost_atoms_Å": 4.0, "the_guest_lies": "in the site", "formation_energy_eV": {"rev-vdW-DF2": -0.44, "RPBE": -0.52, "BEEF-vdW": -0.46, "r²SCAN+rVV10": -0.52, "range": "0.08 eV, 16% of their mean size", "signs": "agree"}, "in_rev-vdW-DF2": {"move_off_the_site_Å": 0.04, "height_over_the_clean_face's_outermost_atoms_Å": -3.94, "nearest_neighbours_Å": {"Si": [2.34, 2.36, 2.38, 2.42, 2.43, 2.45], "Ni": [2.7, 2.71, 2.73, 2.79]}, "bader_charge_e": -1.12, "largest_move_of_a_film_atom_Å": 0.09, "it_and_its_neighbours_Å": "Rh 0.00 0.00 -3.94; Si -1.75 -0.13 -2.39; Si -0.88 -1.70 -5.32; Si 1.35 -1.53 -2.71; Si -0.60 1.51 -5.73; Si 1.73 -0.94 -5.37; Si 1.62 1.66 -3.14; Ni -0.94 -2.33 -2.97; Ni 1.75 1.37 -5.50; Ni -2.34 1.38 -4.20; Ni -0.09 1.55 -1.62"}}], "run_times": ["rev-vdW-DF2 single points on a crystal at several volumes in VASP, 3 runs (1 to 8 atoms): 356 to 1,259 s each on 16 vCPUs (AMD EPYC).", "RPBE single points on a crystal at several volumes in VASP, 3 runs (1 to 8 atoms): 28 to 200 s each on 16 vCPUs (AMD EPYC, Intel Xeon).", "BEEF-vdW single points on a crystal at several volumes in VASP, 3 runs (1 to 8 atoms): 242 to 592 s each on 16 vCPUs (AMD EPYC, Intel Xeon).", "r²SCAN+rVV10 single points on a crystal at several volumes in VASP, 3 runs (1 to 8 atoms): 82 to 719 s each on 16 vCPUs (AMD EPYC).", "a search with the learned potential PET-MAD, 5 runs (76 atoms): 52 to 69 s each on 16 vCPUs (AMD EPYC, Intel Xeon).", "rev-vdW-DF2 relaxation of a slab in VASP, with the learned potential PET-MAD choosing the steps, 7 runs (76 atoms): 496 to 814 s each on 16 vCPUs (AMD EPYC, Intel Xeon).", "rev-vdW-DF2 single point on a slab in VASP, with Bader's charges by critic2, 5 runs (76 atoms): 842 to 1,045 s each on 16 vCPUs (AMD EPYC).", "RPBE, BEEF-vdW and r²SCAN+rVV10 single points on a slab in VASP, 5 runs (76 atoms): 3,671 to 5,036 s each on 16 vCPUs (AMD EPYC).", "rev-vdW-DF2 test for spin in VASP, 5 runs (76 atoms): 3,400 to 6,882 s each on 16 vCPUs (AMD EPYC, Intel Xeon)."]}